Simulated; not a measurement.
{"formula": "RbBiCrI6", "space_group": "C2", "property": "effective masses", "method": {"name": "r²SCAN+U+rVV10 without spin–orbit coupling or phonons, as the bare bands' conductivity masses, averaged over each edge's carriers at 300 K", "program": "The DFT code and BoltzTraP2 26.3.1"}, "notes": ["A carrier's mass is the harmonic mean over directions.", "The distance to the next band is the least at one k-point, among the states within 0.1 eV of the edge.", "The masses are averaged over magnetic domains.", "Spin–orbit coupling on its heavy atoms can change the masses markedly.", "The moments are held in their order, which a real crystal may have lost at 300 K. Another order, even of nearly the same energy, can halve or double a heavy mass.", "Values are capped at 50 mₑ. A heavier mass is only rough, and the interpolation's noise can make it far too light.", "These masses can depend strongly on the U, and with the same U two codes differed by a quarter in one of our tests. Real carriers in such a crystal may hop as small polarons, which are left out.", "The remaining notes are on the crystal's structure and ground state.", "In our tests on five chlorides and bromides, the gap in r²SCAN with a U was up to 1.5 eV too narrow.", "r²SCAN+U+rVV10 can choose the wrong magnetic order, or give one to a crystal that really has none.", "With a U, an order of the d orbitals can distort a crystal far more than it really does."], "caution": "Some of these results are doubtful; see the notes after them.", "values": {"electron_mass_mₑ": 8.6, "electron_masses_by_direction_mₑ": {"along b": 5.8, "at 17° from [101]": 7.3, "at 16° from [10−1]": 23}, "electron_density_of_states_mass_mₑ": 5.4, "effective_density_of_conduction_states_at_300_K_per_cm3": 3.1e+20, "distance_to_the_next_conduction_band_of_its_spin_eV": 0.81, "hole_mass_mₑ": "over 50", "hole_masses_by_direction_mₑ": {"at 14° from c": 30, "at 14° from the normal to the bc plane": "over 50", "along b": "over 50"}, "hole_density_of_states_mass_mₑ": 13, "effective_density_of_valence_states_at_300_K_per_cm3": 1.1e+21, "distance_to_the_next_valence_band_of_its_spin_eV": 0.79}, "structure": {"cell": {"a": 7.923, "b": 13.05, "c": 7.69, "beta": 93.29}, "sites": [["Rb", "2a", 0, 0, 0], ["Bi", "2b", 0, 0.3356, 0.5], ["Cr", "2b", 0, 0.6751, 0.5], ["I", "4c", 0.1239, 0.5244, 0.727], ["I", "4c", 0.1747, 0.8221, 0.7049], ["I", "4c", 0.1938, 0.1936, 0.7473]], "relaxed_in": "r²SCAN+U+rVV10 (U = 1 eV on Cr)", "starting_structure": "a calculated one from the Alexandria database"}, "ground_state": {"method": "r²SCAN+U+rVV10", "program": "dft", "energy_above_hull_meV_per_atom": 53, "magnetic_order": "antiferromagnetic", "kind_of_order_is_decided_in_this_method": false}, "notes_on_the_results": {"notes": ["Holes: 30.4 mₑ at 14° from c, 83 at 14° from the normal to the bc plane and 110 along b, with a harmonic mean of 56. Their density-of-states mass, with all bands and valleys, is 12.7 mₑ. At the edge's own wavevector, the next band of its spin lies 0.91 eV lower. Among the states within 0.1 eV of the edge, that vertical distance falls to about 0.79 eV.", "The gap of these bands, 1.20 eV, is well under HSE06's, 2.50, but HSE06 can overstate the gaps of such compounds, so either may be the nearer.", "The magnetic cell is twice as large as the crystal's primitive cell. That folds the bands, so the next band can be the same one, brought from another wavevector.", "The remaining notes are on the crystal's structure and ground state.", "The crystal's relaxation began in space group P312 with 9 atoms in the primitive cell, and didn't keep that symmetry.", "The magnetic order is undecided, since the lowest states are too close to rank with confidence. The spins lie 7.6 Å or more apart and hardly couple, so they would be paramagnetic at all but the lowest temperatures.", "The gap depends on the order: in r²SCAN+U+rVV10 and on the same k-points, another state, with a net moment of 4.0 μB per formula unit, has a gap that is 0.13 eV narrower."], "on_the_method": {"known_error": "We have no test on magnets or on bands as narrow as its electrons' and holes', whose masses depend strongly on the functional and the U, and whose real carriers often hop as small polarons."}}, "run_times": {"this_property": ["r²SCAN+U+rVV10 single point with band energies, 4 runs (18 atoms, 90 k-points, spin-polarised): from 2.2 min (bands at 38 k-points) to 7.6 min (bands at 320 k-points) on 16 vCPUs, summing to 19 min.", "BoltzTraP2, band interpolation and Boltzmann transport (18 atoms, 4 bands, 150 irreducible k-points): 3 s on 4 vCPUs (Intel Xeon).", "Together these used 5.0 vCPU-hours."]}}